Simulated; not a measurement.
{"property": "local vibrational modes of a defect", "host": "bulk 2H-WSe₂", "formula": "WSe2", "defect": "P on a site of Se paired with a vacancy of W", "symbol": "P_Se–v_W", "charge": "-2", "space_group_of_the_host": "P6_3/mmc", "series": ["Local modes of P on a site of Se paired with another defect, in bulk 2H-WSe₂", "Local modes of P_Se–v_W in bulk 2H-WSe₂, by charge", "Local modes of P_Se–v_W(-2) across hosts"], "method": "Every value is calculated by DFT, and not measured, in the plane-wave PAW program VASP 6.6.1, and is in the meta-GGA r²SCAN unless it's under another method's name. The cell has 120 sites, on the measured lattice (Schutte et al., Journal of Solid State Chemistry, 1987, doi:10.1016/0022-4596(87)90057-0), with one mean-value k-point, a cutoff of 500 eV and the PAW files P_GW, Se_GW and W_sv_GW. Its charge has a uniform background, and its forces no correction for that. Each run began with a rough one in PBEsol, from neutral atoms, whose mismatch in charge can set off a BRMIX warning there. The form and spin that it starts from were the lowest at this charge in HSE06, in a search of many sites, shapes and spins in our DFT code, on an earlier build, in which this charge is stable for some Fermi levels. That leaves out states whose carrier spreads into the host's bands. Such a search misses a lower form in about 4% of cases. r²SCAN relaxed that start, and moved the light atom (P#1) by ±0.02 Å along three axes. The other force constants began as the perfect supercell's in r²SCAN, with guessed springs for new bonds. Those that a local mode needs were then calculated, by further moves along it, until at least 95% of it lay along calculated moves. That analysis is by our own code. To compare methods, the GGAs PBEsol and RPBE were each set to relax the defect in that cell, and to move it there along the highest of those modes, up to three (only the highest of a degenerate set), allowing for a small change in their shape. All keep that one lattice. Each method's own would change its values. There is no dispersion term, spin–orbit coupling, temperature or zero-point expansion of the lattice.", "lab_check": "For modes of heavier atoms, r²SCAN passed a check against 45 measured lines in semiconductors, with none in an oxide. It found no mode for one. Its harmonic values of the rest were 2.0% off on average and 9% at worst, and its changes between defects in one host were 8% off, with the right sign in 269 of the 270 that were over 3%. HSE06 was about 2% off, and PBEsol and RPBE 3 to 4% too low. Over both H and heavier atoms, 45 isotope shifts were 4.6% off. Most of the measured lines were read in abstracts, reviews and tables, and no mode in a gap of the host's bands was among them.", "known_error": "Most defects' modes in such crystals differ by under 3% between this cell and a smaller one. But among those for which the smaller was given up, as here, they differed by up to 15%, and no cell larger than this one was tried. Harder PAW files at 950 eV changed 115 defects' modes by 0.5% on average and 7% at most. Moving every atom changed three defects' by at most 0.2%. A mode near a band's edge can count as local in one cell and not in another, and one can be missed if it's weakly localised, above all in a gap, or if it lies mostly on a displaced neighbour. Under 1,000 cm⁻¹ HSE06's values, which come from its forces, are now and then rough. ", "definitions": "A local mode here lies outside the perfect crystal's phonon bands (over 1% above their top, or in a gap and 2.5% clear of them), and has at least 30% of its kinetic energy on the light atoms and their neighbours. The defect's other atoms may have modes of their own, which are given apart, and only where they were calculated and lie over 2% above the bands. The point group is that of the atoms within about 3 Å of the defect, to 0.05 Å. Modes that it makes degenerate are given as one, at their mean, since the cell's shape and its k-points can split them, and can lower the point group too. Wavenumbers are harmonic unless they're called anharmonic, and are for each element's commonest isotope. Whether a mode shows in infrared absorption or Raman scattering isn't calculated. A light atom's force constants and own wavenumbers are with every other atom held, along its three principal axes, and aren't lines of a spectrum. Its quartiles are those of the wavenumbers among which its kinetic energy along that axis is shared once all atoms move. Inside the host's bands these are rough, since they rest mostly on the perfect crystal's force constants, and are no sharp lines. A small v is a vacancy.", "notes": ["In the search another spin lay within about 0.1 eV, so its spin is undecided.", "A smaller cell, of 72 sites, was tried first and given up. A light atom's bond came out 1.0% off the search's.", "In a cell of 72 sites with one k-point its structure, its electrons or its highest mode changed, so the methods aren't compared there, and HSE06 wasn't run.", "Its values may then still depend on the cell's size and the k-points.", "PBEsol has no values, as by our test it relaxed to another structure, or put the unpaired electrons elsewhere."], "structure_in_r²SCAN": {"shape": "One P lies 0.71 Å from a 3-fold site of Se, with 2 Se at 2.31 to 2.98 Å and 2 W at 2.43 to 2.44 Å. A 6-fold site of W is empty, 1.87 Å from the P.", "point_group": "C1, but within 0.15 Å of Cs", "atoms_Å": {"P#1": "0.000 0.000 0.000", "Se#2": "-0.029 0.006 -2.312", "W#3": "-0.239 2.178 -1.057", "W#4": "-2.040 -0.813 -1.056", "W#5": "-0.301 -3.748 -1.055"}, "largest_force_left_eV/Å": 0.01}, "electrons_in_r²SCAN": {"net_spin_μB": 1, "moments_in_the_atoms'_spheres_μB": {"W#4": 0.29, "W#5": 0.3}, "least_gap_within_one_spin_at_the_k_point_eV": 0.32, "energies_of_other_net_spins_above_it_unrelaxed_eV": {"3 μB": 0.23}}, "top_of_the_host's_phonon_bands_in_r²SCAN": "313 cm⁻¹, from the force constants of a perfect cell of 120 sites. Those lack the long-range field of the longest longitudinal optical waves, which may lie higher, or in a gap. Without that field a gap among the optical bands can also close, and a mode in it then isn't listed.", "local_modes": [{"r²SCAN_wavenumber_cm⁻¹": 399, "degeneracy": 1, "lies": "27% above the host's phonon bands", "shares_of_its_kinetic_energy": {"P#1": 0.82, "Se#2": 0.1, "W#3": 0.04, "W#4": 0.04}, "moves_for_a_longest_of_1": {"P#1": "0.44 -0.29 0.85", "Se#2": "0.03 -0.01 -0.21", "W#3": "-0.03 0.08 -0.04", "W#4": "-0.08 -0.01 -0.04"}, "changes_of_bonds_with_those_moves": {"P#1–Se#2": 1.07, "P#1–W#3": 0.76, "P#1–W#4": 0.73}, "direction_of_P#1's_move": "32° from the c axis", "by_method_cm⁻¹": {"r²SCAN": 399, "RPBE": 384}, "methods'_range_as_%_of_their_mean": 3.8}, {"r²SCAN_wavenumber_cm⁻¹": 328, "degeneracy": 1, "lies": "5% above the host's phonon bands, but so near them that the longest longitudinal optical waves, which the cell lacks, may reach it", "shares_of_its_kinetic_energy": {"P#1": 0.76, "W#3": 0.1, "W#4": 0.09, "Se#2": 0.04}, "moves_for_a_longest_of_1": {"P#1": "0.51 0.86 0.03", "Se#2": "0.06 0.13 0.00", "W#3": "0.00 -0.14 0.02", "W#4": "-0.13 -0.05 -0.02"}, "changes_of_bonds_with_those_moves": {"P#1–W#3": -0.84, "P#1–W#4": 0.86}, "direction_of_P#1's_move": "88° from the c axis", "by_method_cm⁻¹": {"r²SCAN": 328, "RPBE": 313}, "methods'_range_as_%_of_their_mean": 4.7}], "light_atoms_in_r²SCAN": [{"atom": "P#1", "neighbours_Å": {"Se#2": 2.312, "W#3": 2.432, "W#4": 2.437}, "principal_axes": [{"axis": "0.47 -0.31 0.83", "force_constant_eV/Å²": 15.6, "own_wavenumber_cm⁻¹": 370, "quartiles_cm⁻¹": [400, 400, 400]}, {"axis": "0.52 0.85 0.02", "force_constant_eV/Å²": 10.4, "own_wavenumber_cm⁻¹": 302, "quartiles_cm⁻¹": [330, 330, 330]}, {"axis": "0.71 -0.42 -0.56", "force_constant_eV/Å²": 3.52, "own_wavenumber_cm⁻¹": 176, "quartiles_cm⁻¹": [110, 170, 200]}]}], "bonds_by_method_Å": {"P#1–Se#2": {"r²SCAN": 2.312, "RPBE": 2.325}}, "host_crystal": {"primitive_cell_Å": ["3.2820 0.0000 0.0000", "-1.6410 2.8423 0.0000", "0.0000 0.0000 12.9600"], "supercell_matrices": {"120 sites": [[0, -4, 0], [1, 0, 1], [-5, -3, 0]]}}, "run_times": ["r²SCAN relaxation, force constants and local modes, in VASP, in the small cell (71 atoms): 3,501 s on 32 vCPUs (AMD EPYC).", "r²SCAN relaxation, force constants and local modes, in VASP, in the main cell (119 atoms): 4,644 s on 32 vCPUs (Intel Xeon).", "r²SCAN relaxation and displacements, in VASP, in the small cell (71 atoms): 2,712 s on 32 vCPUs (AMD EPYC).", "PBEsol relaxation and displacements, in VASP, in the main cell (119 atoms): 4,783 s on 32 vCPUs (AMD EPYC).", "RPBE relaxation and displacements, in VASP, in the main cell (119 atoms): 2,376 s on 32 vCPUs (AMD EPYC).", "r²SCAN single point at another spin, in VASP, in the main cell (119 atoms): 662 s on 32 vCPUs (AMD EPYC)."]}